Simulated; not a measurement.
{"formula": "Pt2InSn2", "space_group": "P6_3/mmc", "property": "Bader charges", "method": {"name": "r²SCAN, with Bader's analysis of the density", "program": "our DFT code", "known_error": "In our tests on over 100 crystals, our DFT code's and VASP's mean charges of an element differed by 0.01 e in the median, and by about 0.3 e at most, in perchlorates, where our DFT code's match a calculation with all the electrons."}, "notes": ["A Bader charge is not an oxidation state: in a salt it's usually smaller, and in an alloy it also counts how the atoms share the space.", "Our own script averages the atoms' charges, and gives any maximum of the density on a bond between two like atoms of a non-metal or metalloid to those atoms.", "Electrons between the atoms, as in an electride, count as an atom's unless the density has a maximum there.", "The values leave out spin–orbit coupling."], "values": {"mean_charges_e": {"Pt": -1.16, "In": 0.79, "Sn": 0.76}, "mean_basin_volumes_Å3": {"Pt": 24.1, "In": 18.4, "Sn": 20.4}}, "structure": {"cell": {"a": 4.343, "c": 13.154}, "sites": [["Pt", "4f", "1/3", "2/3", 0.1432], ["In", "2b", 0, 0, 0.25], ["Sn", "4f", "1/3", "2/3", 0.5712]], "relaxed_in": "r²SCAN", "starting_structure": "a calculated one, made by putting other elements into a structure from the Materials Project or the Crystallography Open Database and relaxing it with the learned potential PET-OMat"}, "ground_state": {"method": "r²SCAN", "program": "our DFT code", "energy_above_hull_meV_per_atom": 28, "magnetic_order": "none"}, "run_times": {"this_property": ["Our DFT code, r²SCAN single point with Bader charges (10 atoms, 576 k-points): 29 s on 4 vCPUs (AMD EPYC)."]}}